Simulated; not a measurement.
{"formula": "Eu(TeO3)Br", "space_group": "Pnma", "property": "orbital make-up of the electronic states", "method": {"name": "r²SCAN, with Löwdin's projections of the states", "program": "our DFT code", "known_error": "In our tests on 61 crystals, our DFT code and VASP agreed within 0.05 eV on a centre and 1 point on a share nine times in ten, but another choice of orbitals often changes a share by 10 to 60% of itself, and typically moves a centre by 0.1 eV, or by 0.3 for an early metal's d and 0.7 for a metal's p."}, "notes": ["Our DFT code projects the states on free atoms' orbitals, made orthogonal by Löwdin's method, and our own script averages over energy, so counts and shares are approximate.", "A shell's centre is the mean energy of the middle 80% of its filled states, over all its element's atoms, and its marks are the means around their 10% and 90% points. Its count includes its share of the bonds, so a formally empty shell has one too.", "What a shell has below the lowest energy that is counted, as in the 2s bands of N, O and F, is left out, so its count can be short.", "Energies are from the valence-band top, and states are counted down to −12 eV, or −17 for Te 5s. A shell may have gaps between its marks, so its centre is a mean and needn't be a level. Weight in a distant band can pull a mark far out, and the centre too.", "The shares of the highest filled and the lowest empty state are means over any states that are degenerate with them. Those within 0.3 eV can differ, since a flatter band nearby can outweigh that state.", "The rest of the states lies in shells that aren't named, such as most elements' outer s, or in no orbital, as between the atoms. Most metals' empty p shells aren't projected on, so their neighbours' counts and shares take in part of that weight.", "The d shell of Eu is wide enough to take in part of the neighbours' states, so its weight in the filled states can be too high.", "These states are calculated without spin–orbit coupling, which would split Br 4p, Eu 4f and Te 5p.", "The remaining notes are on the crystal's structure and ground state.", "r²SCAN puts Eu's filled 4f levels too high, which narrows the gap of a compound of divalent Eu or closes it, and its volume can be 5% too small. It also binds trivalent Eu too weakly, by about 0.6 eV for each Eu atom beyond its usual error, in our test against measurement.", "Beside the open 4f shell of trivalent Ce, Eu or Yb, the gap in r²SCAN usually opens at the 4f levels, and was 4 to 8 times too narrow in our tests on five oxides.", "r²SCAN can choose the wrong magnetic order, or give one to a crystal that really has none."], "caution": "The crystal's structure or ground state is in some doubt; see the notes after the results.", "values": {"filled_shells": {"Eu 5d": {"electrons_per_atom": 1.2, "centre_eV": -2.6, "lower_mark_eV": -4.9, "upper_mark_eV": -1.0}, "Eu 4f": {"electrons_per_atom": 6.2, "centre_eV": -1.03, "lower_mark_eV": -1.8, "upper_mark_eV": -0.4}, "Te 5s": {"electrons_per_atom": 1.3, "centre_eV": -7.93, "lower_mark_eV": -9.4, "upper_mark_eV": -0.8}, "Te 5p": {"electrons_per_atom": 1.9, "centre_eV": -3.98, "lower_mark_eV": -4.8, "upper_mark_eV": -1.1}, "Br 4p": {"electrons_per_atom": 5.4, "centre_eV": -1.04, "lower_mark_eV": -2.2, "upper_mark_eV": -0.3}, "O 2p": {"electrons_per_atom": 4.9, "centre_eV": -2.38, "lower_mark_eV": -4.9, "upper_mark_eV": -0.8}}, "shares_within_0.3_eV_of_the_valence_band_top_percent": {"Br 4p": 34, "Eu 4f": 28, "O 2p": 27, "Te 5s": 4, "Te 5p": 4, "Eu 5d": 1, "the rest": 2}, "shares_within_0.3_eV_of_the_conduction_band_bottom_percent": {"Eu 4f": 83, "O 2p": 9, "Br 4p": 5, "Te 5p": 1, "Eu 5d": 1, "the rest": 1}, "shares_of_the_highest_filled_state_percent": {"Br 4p": 40, "O 2p": 27, "Eu 4f": 19, "Te 5s": 6, "Te 5p": 5, "Eu 5d": 1, "the rest": 2}, "shares_of_the_lowest_empty_state_percent": {"Eu 4f": 88, "O 2p": 4, "Br 4p": 4, "Te 5p": 1, "Eu 5d": 1, "the rest": 1}, "other_spins_edge_below_the_valence_band_top_eV": 0.2, "other_spins_edge_above_the_conduction_band_bottom_eV": 3.76, "top_and_bottom_have_opposite_spins": false}, "structure": {"cell": {"a": 7.566, "b": 7.111, "c": 9.467}, "sites": [["Eu", "4c", 0.1014, 0.25, 0.028], ["Te", "4c", 0.1943, 0.25, 0.6336], ["Br", "4c", 0.4561, 0.25, 0.1785], ["O", "4c", 0.2498, 0.25, 0.8248], ["O", "8d", 0.1417, 0.5686, 0.0707]], "relaxed_in": "r²SCAN", "starting_structure": "a guess, made by putting other elements into another crystal's structure, and relaxing or resizing it with learned potentials"}, "ground_state": {"method": "r²SCAN", "program": "our DFT code", "energy_above_hull_meV_per_atom": 0, "magnetic_order": "ferromagnetic", "kind_of_order_is_decided_in_this_method": false}, "notes_on_the_results": {"notes": ["The remaining notes are on the crystal's structure and ground state.", "Its Eu has a moment of about 6 μB, which marks it as trivalent, or nearly so. The real trivalent ion has no moment in its ground state, since its orbital moment, which is left out here, cancels its spin. r²SCAN also puts its one empty majority-spin 4f level at or just above the Fermi level, which closes any real gap or makes it far too narrow.", "The magnetic order is undecided, since an order that lay near or below parallel spins in rougher runs has no final run on this structure.", "A distortion to a lower symmetry strains the crystal by up to 0.4% and shifts atoms by up to 0.04 Å, which is averaged out in the structure that is given."]}, "run_times": {"this_property": ["Our DFT code, r²SCAN single point with density of states (48 atoms, 36 k-points, 200-point k-mesh for the density of states, spin-polarised): 21 min on 16 vCPUs (Intel Xeon)."]}}